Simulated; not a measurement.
{"formula": "BaSn5Te7", "space_group": "Cmcm", "property": "orbital make-up of the electronic states", "method": {"name": "r²SCAN+rVV10, with Löwdin's projections of the states", "program": "our DFT code", "known_error": "In our tests on 61 crystals, our DFT code and VASP agreed within 0.05 eV on a centre and 1 point on a share nine times in ten, but another choice of orbitals often changes a share by 10 to 60% of itself, and typically moves a centre by 0.1 eV, or by 0.3 for an early metal's d and 0.7 for a metal's p."}, "notes": ["Our DFT code projects the states on free atoms' orbitals, made orthogonal by Löwdin's method, and our own script averages over energy, so counts and shares are approximate.", "A shell's centre is the mean energy of the middle 80% of its filled states, over all its element's atoms, and its marks are the means around their 10% and 90% points. Its count includes its share of the bonds, so a formally empty shell has one too.", "Energies are from the Fermi level, and states are counted down to −17 eV. A shell may have gaps between its marks, so its centre is a mean and needn't be a level. Weight in a distant band can pull a mark far out, and the centre too.", "Densities of states are of both spins, and are converged to about 5%, except beside narrow peaks and in dips. Those at the Fermi level are averaged over about 0.1 eV, so beside a steep edge they take in its tail.", "The rest of the states lies in shells that aren't named, such as most elements' outer s, or in no orbital, as between the atoms. Most metals' empty p shells aren't projected on, so their neighbours' counts and shares take in part of that weight.", "The empty d shell of Ba is projected on for the shares, and not for the counts.", "The d shell of Ba is wide enough to take in part of the neighbours' states, so its weight at the Fermi level can be too high.", "These states are calculated without spin–orbit coupling, which would split Ba 5p, Sn 5p and Te 5p."], "values": {"filled_shells": {"Ba 5p": {"electrons_per_atom": 6.0, "centre_eV": -13.57, "lower_mark_eV": -13.7, "upper_mark_eV": -13.0}, "Sn 5s": {"electrons_per_atom": 1.8, "centre_eV": -6.33, "lower_mark_eV": -9.9, "upper_mark_eV": -0.9}, "Sn 5p": {"electrons_per_atom": 2.0, "centre_eV": null, "lower_mark_eV": null, "upper_mark_eV": -1.4}, "Te 5s": {"electrons_per_atom": 1.8, "centre_eV": -11.12, "lower_mark_eV": -12.1, "upper_mark_eV": -7.6}, "Te 5p": {"electrons_per_atom": 4.5, "centre_eV": -2.5, "lower_mark_eV": -5.7, "upper_mark_eV": -0.8}}, "states_at_the_fermi_level_per_eV_per_atom": 0.47, "mean_states_per_eV_per_atom_in_ranges_from_the_fermi_level": {"−1.5 to 0 eV": 0.57, "−0.3 to 0 eV": 0.43, "0 to 0.3 eV": 0.39, "0 to 1.5 eV": 0.15}, "shares_at_the_fermi_level_percent": {"Te 5p": 58, "Sn 5s": 24, "Sn 5p": 10, "Ba 5d": 3, "Te 5s": 1, "the rest": 3}, "states_at_the_fermi_level_per_eV_per_atom_of_its_element": {"Ba 5d": 0.21, "Sn 5s": 0.3, "Sn 5p": 0.12, "Te 5s": 0.012, "Te 5p": 0.51}}, "structure": {"cell": {"a": 4.479, "b": 14.471, "c": 26.657}, "sites": [["Ba", "4c", 0, 0.202, 0.25], ["Sn", "4a", 0, 0, 0], ["Sn", "8f", 0, 0.2753, 0.5718], ["Sn", "8f", 0, 0.4555, 0.1463], ["Te", "4c", 0, 0.5239, 0.25], ["Te", "8f", 0, 0.0993, 0.108], ["Te", "8f", 0, 0.1798, 0.6702], ["Te", "8f", 0, 0.3651, 0.0364]], "relaxed_in": "r²SCAN+rVV10", "starting_structure": "a calculated one from the Alexandria database"}, "ground_state": {"method": "r²SCAN+rVV10", "program": "our DFT code", "energy_above_hull_meV_per_atom": 26, "magnetic_order": "none"}, "notes_on_the_results": {"notes": ["Part of Sn 5p lies far down, among the s bands, which pull its lower mark down to −11.0 eV, and can pull its centre too, which comes out at −3.94 eV, so neither is given as a value.", "Within 1.5 eV of the Fermi level the density of states, per eV and atom and averaged over about 0.1 eV, is highest (0.88) at −1.30 eV. Unaveraged, it is under 0.002, as in a gap or a very light band, from about +0.57 to +0.92 eV."]}, "run_times": {"this_property": ["Our DFT code, r²SCAN+rVV10 single point with density of states, 2 runs (26 atoms, 192 k-points, 675-point k-mesh for the density of states): 5.8 to 7.1 min each on 16 vCPUs (Intel Xeon).", "Of these, the runs added for the analysis of the shells (methods run: r²SCAN+rVV10) used 93 vCPU-minutes.", "Of these, the runs added for the analysis of the Fermi level (methods run: r²SCAN+rVV10) used 1.9 vCPU-hours.", "A calculation may also rest on runs that weren't added for it."]}}